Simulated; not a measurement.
{"formula": "CuNbO3F", "space_group": "P-1", "property": "core-level shift in X-ray photoemission", "of": {"line": "Cu 2p", "reference": "copper, in space group 225"}, "method": {"name": "r²SCAN without spin–orbit coupling, with a core electron lifted to the lowest empty level on one atom in a supercell of 72 atoms, and the valence electrons relaxed (ΔSCF). Our own script subtracts the reference crystal's result", "program": "VASP 6.6.1, with our DFT code and pydefect 0.10.1 for a charged supercell's images", "known_error": "Our only tests on magnets were ten lines of Fe, Co, Ni, NiO, Co₃Sn₂S₂, CuBi₂O₄ and VN (to which r²SCAN gives moments), of which divalent Cu's lay 1.9 eV below the measured one with the electron lifted as here, and the others from 0.7 below to 0.4 above, while in ionic oxides without moments most lines were about 1 eV too high."}, "notes": ["Counted from the valence band's top, as the known error's measurements of such crystals are too, a shift tells as much of that top as of the atom's charge. Counted from the Fermi level, as most spectra are, the line would lie higher by up to that top's real distance from the conduction band. The top is r²SCAN's, whose error differs between kinds of state, so a small shift between two crystals with unlike tops may be the functional's.", "A positive shift is a higher binding energy than the reference's. The initial-state part is from the level's depth in the ground state, and the screening part is positive where the hole is screened less well than in the reference. Satellites, vibrations and surfaces are left out.", "The reference was calculated at its measured structure.", "The remaining notes are on the crystal's structure and ground state.", "r²SCAN can choose the wrong magnetic order, or give one to a crystal that really has none."], "caution": "Some of these results are doubtful; see the notes after them.", "structure": {"cell": {"a": 3.779, "b": 6.62, "c": 6.593, "alpha": 66.76, "beta": 86.75, "gamma": 81.34}, "sites": [["Cu", "2i", 0.2136, 0.3552, 0.1914], ["Nb", "2i", 0.2352, 0.1641, 0.7798], ["O", "2i", 0.1759, 0.3955, 0.8878], ["O", "2i", 0.2217, 0.3079, 0.4892], ["O", "2i", 0.2516, 0.9179, 0.1458], ["F", "2i", 0.3331, 0.85, 0.7588]], "relaxed_in": "r²SCAN", "starting_structure": "a measured one from the Crystallography Open Database"}, "values": {"binding_energy_from_the_valence_band_top_eV": 930.76, "binding_energy_shift_eV": -1.94, "initial_state_part_eV": -0.88, "screening_part_eV": -1.06, "counted_from": "the valence band's top", "reference_counted_from": "the Fermi level"}, "ground_state": {"method": "r²SCAN", "program": "our DFT code", "energy_above_hull_meV_per_atom": 27, "magnetic_order": "antiferromagnetic"}, "notes_on_the_results": {"notes": ["Divalent Cu's line probably comes out about 2 eV too low, so even the shift's sign may be wrong.", "The spins were started in the crystal's antiferromagnetic order. The reference, copper, is calculated with no moments allowed, so any shift includes what the moments themselves do. The calculated moment on Cu, if it is real, would split the line into a multiplet. That is left out, since the level is averaged over both spins, so a spectrum's tallest peak may lie elsewhere. The hole changes its atom's valence moment from 0.7 to 0.0 μB. A real line then has satellites, and this is the energy of its best screened part.", "In r²SCAN, whose gaps are usually too narrow, the hole pulls an empty level down to the valence band, and electrons fall into it. That makes the energy less sure than usual. With the core electron taken out, the supercell's charge then spreads through that band, and a point charge's correction for its periodic images doesn't apply. So the energy is a neutral supercell's, in which the core electron stays, and which has no such correction. That stands for photoemission with the lowered level filled, since taking an electron from the valence band's top, far from the hole, costs nothing on this scale. If a real hole pulls such a level down too, its line has satellites, and this is the energy of its best screened part.", "The level's depth is from the crystal's own cell, and the screening part from two runs of the supercell with the same settings, with the hole and without. There the hole's atom is a species of its own, and the others may have softer PAW files. The neutral supercell was run beside a charged one, and is taken since its energy is lower than that one's with the correction. Its valence band's top is placed by a further run of the crystal's own cell, with the other atoms' PAW files.", "The remaining notes are on the crystal's structure and ground state.", "Without a U, the gap in r²SCAN of a compound with moments on an open d shell can be several times too narrow."]}, "run_times": {"this_property": ["Our DFT code, PBEsol+U DFPT permittivity and Born charges with their ground state (24 atoms, 64 k-points, further k-points of its own for the field's response, spin-polarised): 87 s on 16 vCPUs (AMD EPYC).", "pydefect, image-charge correction: 3 s on 4 vCPUs (AMD EPYC).", "Its runs, timed or not, include those on its reference."]}}